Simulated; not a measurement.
{"formula": "C18H16FNO2S2", "space_group": "P-1", "property": "effective masses", "method": {"name": "r²SCAN+rVV10 without spin–orbit coupling or phonons, as the bare bands' conductivity masses, averaged over each edge's carriers at 300 K", "program": "The DFT code and BoltzTraP2 26.3.1"}, "notes": ["A carrier's mass is the harmonic mean over directions.", "The distance to the next band is the least at one k-point, among the states within 0.1 eV of the edge.", "A density-of-states mass gives the effective density of states at 300 K, and can lie under the conductivity mass where a band isn't parabolic.", "Values are capped at 50 mₑ. A heavier mass is only rough, and the interpolation's noise can make it far too light.", "Coordinates of k are in the reciprocal axes of the conventional cell.", "The remaining notes are on the crystal's structure and ground state.", "In a crystal of molecules, the gap in r²SCAN+rVV10 was typically 35 to 45% narrower than by G₀W₀ in our tests."], "structure": {"cell": {"a": 7.928, "b": 10.302, "c": 11.164, "alpha": 110.41, "beta": 103.88, "gamma": 101.14}, "sites": [["C", "2i", 0.0175, 0.3197, 0.083], ["C", "2i", 0.0402, 0.0325, 0.7503], ["C", "2i", 0.064, 0.6758, 0.0411], ["C", "2i", 0.0913, 0.7594, 0.8684], ["C", "2i", 0.1588, 0.0499, 0.3142], ["C", "2i", 0.2119, 0.3934, 0.1575], ["C", "2i", 0.2302, 0.5022, 0.4073], ["C", "2i", 0.2484, 0.7435, 0.1123], ["C", "2i", 0.256, 0.1061, 0.2451], ["C", "2i", 0.2517, 0.0719, 0.4464], ["C", "2i", 0.2607, 0.4655, 0.766], ["C", "2i", 0.2761, 0.8292, 0.9394], ["C", "2i", 0.3063, 0.4686, 0.2947], ["C", "2i", 0.3511, 0.819, 0.0599], ["C", "2i", 0.4399, 0.1846, 0.3064], ["C", "2i", 0.4352, 0.1486, 0.5085], ["C", "2i", 0.4547, 0.5101, 0.7757], ["C", "2i", 0.4714, 0.7941, 0.5616], ["H", "2i", 0.0166, 0.3822, 0.9171], ["H", "2i", 0.0319, 0.7686, 0.775], ["H", "2i", 0.0678, 0.1326, 0.7351], ["H", "2i", 0.0877, 0.0605, 0.8589], ["H", "2i", 0.1208, 0.9678, 0.7044], ["H", "2i", 0.0856, 0.4453, 0.3769], ["H", "2i", 0.187, 0.0871, 0.1412], ["H", "2i", 0.1794, 0.4961, 0.6926], ["H", "2i", 0.1793, 0.0254, 0.5001], ["H", "2i", 0.2087, 0.3475, 0.7289], ["H", "2i", 0.2416, 0.5162, 0.8631], ["H", "2i", 0.3067, 0.4801, 0.4899], ["H", "2i", 0.3084, 0.7388, 0.2078], ["H", "2i", 0.3588, 0.8922, 0.9025], ["H", "2i", 0.5145, 0.2283, 0.2524], ["H", "2i", 0.4937, 0.8378, 0.3903], ["O", "2i", 0.1556, 0.7037, 0.586], ["O", "2i", 0.162, 0.7298, 0.3727], ["N", "2i", 0.4914, 0.5207, 0.3295], ["S", "2i", 0.2391, 0.6909, 0.4818], ["S", "2i", 0.368, 0.3903, 0.0722], ["F", "2i", 0.4699, 0.1121, 0.869]], "relaxed_in": "r²SCAN+rVV10", "starting_structure": "a measured one from the Crystallography Open Database"}, "values": {"electron_mass_mₑ": 26, "electron_masses_by_direction_mₑ": {"at 18° from c": 14, "at 23° from [111]": 30, "at 9° from [1−10]": "over 50"}, "electron_density_of_states_mass_mₑ": 13, "effective_density_of_conduction_states_at_300_K_per_cm3": 1.2e+21, "conduction_bottom_at": "zone-boundary point k = (0.5, 0.5, −0.5)", "distance_to_the_next_conduction_band_eV": 0.02, "hole_mass_mₑ": 5.7, "hole_masses_by_direction_mₑ": {"at 10° from the normal to the bc plane": 2.6, "at 10° from [011]": 8.1, "at 4° from [01−1]": "over 50"}, "hole_density_of_states_mass_mₑ": 5.7, "effective_density_of_valence_states_at_300_K_per_cm3": 3.4e+20, "valence_top_at": "zone-boundary point k = (0.5, 0, −0.5)", "distance_to_the_next_valence_band_eV": 0.0}, "ground_state": {"method": "r²SCAN+rVV10", "program": "dft", "energy_above_hull_meV_per_atom": 216, "magnetic_order": "none"}, "notes_on_the_results": {"notes": ["Electrons, whose edge lies at the zone-boundary point k = (0.5, 0.5, −0.5): 13.6 mₑ at 18° from c, 30.1 at 23° from [111] and 130 at 9° from [1−10], with a harmonic mean of 26.2. Their density-of-states mass, with all bands and valleys, is 13.4 mₑ. At the edge's own wavevector, the next band lies 0.10 eV higher. Among the states within 0.1 eV of the edge, that vertical distance falls to about 0.02 eV.", "Holes, whose edge lies at the zone-boundary point k = (0.5, 0, −0.5): 2.56 mₑ at 10° from the normal to the bc plane, 8.13 at 10° from [011] and 72 at 4° from [01−1], with a harmonic mean of 5.68. Their density-of-states mass, with all bands and valleys, is 5.66 mₑ. At the edge's own wavevector, the next band lies 0.06 eV lower. Among the states within 0.1 eV of the edge, that vertical distance falls to zero.", "The remaining notes are on the crystal's structure and ground state.", "Its volume ends 8% smaller than in the measured structure from which it began. The calculation leaves out thermal and zero-point expansion."], "on_the_method": {"known_error": "We have no test on crystals of molecules or on bands as narrow as its electrons' and holes', whose masses depend strongly on the functional, and whose real carriers often hop as small polarons."}}, "run_times": {"this_property": ["r²SCAN+rVV10 single point with band energies, 5 runs (80 atoms, 12 k-points): from 17 s (bands at 42 k-points) to 3.5 min (bands at 320 k-points) on 16 vCPUs (AMD EPYC), summing to 9.1 min.", "BoltzTraP2, band interpolation and Boltzmann transport (80 atoms, 7 bands, 294 irreducible k-points): 3 s on 4 vCPUs (AMD EPYC).", "Together these used 2.4 vCPU-hours."]}}